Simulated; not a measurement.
{"formula": "CaHfO3", "space_group": "R-3c", "property": "band gap", "method": {"name": "HSE06, without phonons or spin–orbit coupling, but for the values that name the coupling", "program": "dft"}, "notes": ["The change that spin–orbit coupling makes to the gap is from HSE06 made self-consistent with it."], "caution": "The crystal's structure or ground state is in some doubt; see the notes after the results.", "structure": {"cell": {"a": 5.673, "c": 13.911}, "sites": [["Ca", "6a", 0, 0, 0.25], ["Hf", "6b", 0, 0, 0], ["O", "18e", 0.4065, 0, 0.25]], "relaxed_in": "r²SCAN", "starting_structure": "a calculated one from the Open Quantum Materials Database"}, "values": {"band_gap_eV": 5.86, "gap_type": "direct", "valence_top_at": "Γ", "conduction_bottom_at": "Γ", "least_direct_gap_eV": 5.86, "band_gap_with_spin_orbit_eV": 5.82, "least_direct_gap_with_spin_orbit_eV": 5.82}, "ground_state": {"method": "r²SCAN", "program": "dft", "energy_above_hull_meV_per_atom": 32, "band_gap_eV": 4.81, "band_gap_with_spin_orbit_eV": 4.77, "magnetic_order": "none"}, "notes_on_the_results": {"notes": ["The remaining notes are on the crystal's structure and ground state.", "The crystal lies 32 meV per atom above another structure of this formula, one from the Materials Project in space group Pnma."], "on_the_method": {"known_error": "In our tests on crystals other than halides to which it gave 4 to 6 eV, HSE06 missed 14 measured band gaps by 0.4 eV on average, nearly always too narrow, and 28 edges of absorption by as much, either way."}}, "run_times": {"this_property": ["HSE06 single point with band energies (10 atoms, 50 k-points, bands at 2 k-points): 12 s on 16 vCPUs (AMD EPYC).", "HSE06 single point (10 atoms, 3×3×3 k-mesh): 6 s on 16 vCPUs (AMD EPYC).", "HSE06+SOC single point (10 atoms, 3×3×3 k-mesh): 28 s on 16 vCPUs (AMD EPYC).", "Together these used 12 vCPU-minutes."]}}